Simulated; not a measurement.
{"formula": "Y3Mg3PtCuAg", "space_group": "P-6", "property": "electric field gradients and quadrupole couplings", "method": {"name": "r²SCAN", "program": "dft", "known_error": "These runs use's own PAW data, which differ from the ground state's."}, "notes": ["The gradients are for atoms at rest. Vzz is the tensor's principal value of largest size. A coupling is the size of eQVzz/h, for the isotope's tabulated quadrupole moment Q (Stone, IAEA, INDC(NDS)-0833, 2021).", "Spin–orbit coupling is left out, which can move the gradients at and beside Pt. In our tests it moved some heavy elements' by next to nothing, and Bi's in Bi₂Se₃ by over half.", "We haven't compared a gradient at Pt with measurement, so the known error doesn't cover it."], "caution": "Some of these results are doubtful; see the notes after them.", "values": {"sites": {"Y": {"Vzz_1e21_V_per_m2": 4.05, "asymmetry": 0.21}, "Mg": {"Vzz_1e21_V_per_m2": -0.48, "asymmetry": 0.03, "isotope": "25Mg", "quadrupole_coupling_size_MHz": 2.32, "highest_NQR_line_MHz": 0.697}, "Pt": {"Vzz_1e21_V_per_m2": 27.5, "asymmetry": 0.0, "Vzz_axis": "along c"}, "Cu": {"Vzz_1e21_V_per_m2": 0.67, "asymmetry": 0.0, "isotope": "63Cu", "quadrupole_coupling_size_MHz": 3.58, "highest_NQR_line_MHz": 1.79}, "Ag": {"Vzz_1e21_V_per_m2": 5.56, "asymmetry": 0.0}}}, "structure": {"cell": {"a": 7.624, "c": 3.946}, "sites": [["Y", "3j", 0.3137, 0.0689, 0], ["Mg", "3k", 0.092, 0.6659, 0.5], ["Pt", "1b", 0, 0, 0.5], ["Cu", "1c", "1/3", "2/3", 0], ["Ag", "1f", "2/3", "1/3", 0.5]], "relaxed_in": "r²SCAN", "starting_structure": "a calculated one from the Open Quantum Materials Database"}, "ground_state": {"method": "r²SCAN", "program": "dft", "energy_above_hull_meV_per_atom": 0, "magnetic_order": "none"}, "notes_on_the_results": {"notes": ["By Löwdin's projections in the DFT code, Pt's d orbitals hold 9.08 electrons, and dxy + dx²−y² − (dxz + dyz)/2 − dz² is +0.04, with z along the axis of Vzz. These counts move charge from anions to cations, so they compare only between sites with like neighbours, and to about 0.03 electron. A positive imbalance makes Vzz more positive, but uneven p orbitals, which aren't counted, often outweigh it.", "The gradient at Pt is what is left of large parts that cancel.", "At Y, Mg, Cu and Ag, a coarser mesh of k-points may change the gradient by up to a quarter, or by 0.04 × 10²¹ V/m² where it is small."]}, "run_times": {"this_property": ["r²SCAN single point with electric field gradients (9 atoms, 2,541 k-points): 2.1 min on 4 vCPUs (Intel Xeon).", "r²SCAN single point with electric field gradients on a coarser k-mesh as a check (9 atoms, 1,200 k-points): 1.8 min on 4 vCPUs (Intel Xeon).", "r²SCAN single point (9 atoms, 588 k-points): 41 s on 4 vCPUs (AMD EPYC).", "Together these used 19 vCPU-minutes."]}}